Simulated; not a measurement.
{"formula": "CaAg4Ga2", "space_group": "R-3m", "property": "electric field gradients and quadrupole couplings", "method": {"name": "r²SCAN", "program": "dft", "known_error": "In our tests on 74 crystals, 83 quadrupole couplings of various elements lay typically 10% from the measured ones, and within 25% four times in five, though small ones can be far off."}, "notes": ["The gradients are for atoms at rest. Vzz is the tensor's principal value of largest size. A coupling is the size of eQVzz/h, for the isotope's tabulated quadrupole moment Q (Stone, IAEA, INDC(NDS)-0833, 2021). A site's number counts its element's sites in the structure's order."], "caution": "Some of these results are doubtful; see the notes after them.", "values": {"sites": {"Ca": {"Vzz_1e21_V_per_m2": -1.04, "asymmetry": 0.0, "isotope": "43Ca", "quadrupole_coupling_size_MHz": 1.03, "highest_NQR_line_MHz": 0.22}, "Ag1": {"Vzz_1e21_V_per_m2": 4.21, "asymmetry": 0.0}, "Ag2": {"Vzz_1e21_V_per_m2": 5.52, "asymmetry": 0.0}, "Ga": {"Vzz_1e21_V_per_m2": 4.91, "asymmetry": 0.0, "Vzz_axis": "along c (towards a neighbouring Ag)", "isotope": "69Ga", "quadrupole_coupling_size_MHz": 20.3, "highest_NQR_line_MHz": 10.1}}}, "structure": {"cell": {"a": 4.539, "c": 23.206}, "sites": [["Ca", "3a", 0, 0, 0], ["Ag", "6c", 0, 0, 0.1385], ["Ag", "6c", 0, 0, 0.4259], ["Ga", "6c", 0, 0, 0.2541]], "relaxed_in": "r²SCAN", "starting_structure": "a calculated one from the Alexandria database"}, "ground_state": {"method": "r²SCAN", "program": "dft", "energy_above_hull_meV_per_atom": 98, "magnetic_order": "none"}, "notes_on_the_results": {"notes": ["By Löwdin's projections, Ga's p orbital along the axis of Vzz holds 0.82 electrons, and the two across it 0.94 each on average. These counts move charge from anions to cations, so they compare only between sites with like neighbours, and to about 0.03 electron. In our tests an imbalance of under 0.2 electron followed the gradient poorly.", "At Ca, Ag1 and Ag2, a coarser mesh of k-points may change the gradient by up to a quarter, or by 0.04 × 10²¹ V/m² where it is small.", "The remaining notes are on the crystal's structure and ground state.", "Another structure of this formula, one from Alexandria in space group P4_2/mnm, lies 47 meV per atom below the crystal."]}, "run_times": {"this_property": ["r²SCAN single point with electric field gradients (7 atoms, 2,916 k-points): 17 s on 16 vCPUs (Intel Xeon).", "r²SCAN single point with electric field gradients (7 atoms, 1,372 k-points): 25 s on 4 vCPUs (Intel Xeon).", "r²SCAN single point (7 atoms, 864 k-points): 31 s on 4 vCPUs (Intel Xeon).", "Together these used 8.3 vCPU-minutes."]}}